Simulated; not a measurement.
{"property": "capture of carriers at a defect's level", "host": "α-quartz SiO₂", "formula": "SiO2", "space_group": "P3_221", "defect": "S on a site of O next to an interstitial Cu", "symbol": "S_O–Cu_i", "level": "(+2/+1)", "method": "Every value is calculated by DFT, and not measured, in our plane-wave PAW DFT code. Each is under its method's name: the screened hybrid HSE06; DD-r²SCAN, which is r²SCAN with a share of 1/ε∞ = 0.417 of unscreened exact exchange; the middle-range hybrid HISS; or plain r²SCAN, whose gap is too narrow. The cell has 144 sites, on r²SCAN's lattice, with one mean-value k-point and smooth cutoffs centred on 510 eV (HSE06 and HISS) and 540 eV (DD-r²SCAN and r²SCAN). Each charge's start came from a search of many sites, shapes and spins in r²SCAN and HSE06, on an earlier build. HSE06 relaxed those starts. To find two states that a downhill path joins, one charge's structure is then given the other charge and relaxed. Each method relaxed both states at those spins, and followed each along the line through the minima, with closed shells kept unpolarised. Lower electronic states were searched for at both minima's structures, and not at the other points. The points take a looser SCF tolerance than the default, which moved a test's energy by under 0.2 meV. Where the carrier leaves its orbital on the defect, the difference of the two curves is extended as a straight line. Levels have Kumagai and Oba's correction (Phys. Rev. B 89, 195205), and count from that method's own band edges. The ions beyond the cell are added, as a second vibration that a point charge displaces, to the relaxation energies, Huang–Rhys factors, light, barriers and cross-sections. Cross-sections follow Alkauskas, Yan and Van de Walle (Phys. Rev. B 90, 075202), on each method's anharmonic curves. All take HSE06's electron–phonon coupling with the bands within 26 meV of the edge, uncorrected for the cell's charge, and a point charge's Sommerfeld factor at HSE06's harmonic mean mass. That analysis is by our own code. There is no spin–orbit coupling, dispersion term, vibrational entropy or narrowing of the gap by vibrations.", "lab_check": {"result": "This kind missed most of the marks that were set before it was compared with measurements. Only its levels passed. The figures are HSE06's, mostly for Si, Ge and GaN, and no gate oxide or silicon nitride was checked.", "levels": "Passed in HSE06 and DD-r²SCAN, and missed in the other two. 55 of 57 were found, and missed by 0.13 eV on average (10% of the gap), and by up to 0.67. DD-r²SCAN's missed by 0.13, HISS's by 0.18 and r²SCAN's by 0.28. Differences within a host missed by 0.14 eV, which is 90% of their mean size, though those over 0.2 eV had the right sign in 93% of pairs. The only three in oxides (Ga₂O₃ and ZnO) were all about 0.4 eV too shallow (34 to 71% of their depth). HSE06's gaps of GaN and AlN are 8% too narrow, and the other hybrids' 5 to 16% too wide. Oxides' gaps may be further off.", "relaxation_energies": "Missed. 20 were too large by 0.17 eV on average (53% of the measured mean), as an offset and not a factor, and the other hybrids' were larger still. In GaN about 0.07 eV of that comes from how the measured ones are defined. Changes within a host were good to 28%, and those over 0.1 eV had the right sign in 96% of pairs. Ten phonon energies were 37% too low, largely as they leave out the ions beyond the cell.", "light": "Missed. All 16 energies were too low, by 0.45 eV on average (17%; DD-r²SCAN's missed by 12% and HISS's by 11%) and by up to 1.3 in ZnO, though changes over 0.2 eV within a host all had the right sign. Ten widths in GaN were within 11% on average, but their order was unreliable.", "cross_sections": "Missed badly. 30 of 44 got a value. The 16 that release under three times their relaxation energy were off by a median factor of 10, and by up to 10⁵. The other 14 were off by a median factor of about 6,000, and by up to 10¹⁰ or more, nearly all too low, as were all 7 at attractive centres.", "barriers": "Missed. The cross-sections' own had a value for only 11, which missed by 0.02 eV on average, or as much as their size. Of the 16 classical barriers on the curves, 8 were under 0.1 eV, and the rest were 0.12 to 2.3 eV. So a high barrier or a small cross-section here doesn't show that the real capture is slow."}, "known_error": "A random sample, of 69 levels of 25 defects, was repeated in HSE06 in a cell about twice as large, at one k-point. In gaps over 2 eV the levels moved by 0.3% of the gap on average, the relaxation energies by 1.5% of their mean and the barriers by 5% of theirs. In narrower gaps those were 1.3%, 7% and 27%, the last mostly in a few cases. Cross-sections typically moved under twofold, but at worst by over 10⁵ (in Ge). By the later, fuller set of those repeats, about one in nine distances between the minima, and one in seven Huang–Rhys factors, moved by 10% or more. Searching 26 crossings in all coordinates changed their barriers by about 20% of their mean, and lowered 5 by over 0.1 eV. In a small cell, VASP's HSE06 repeated 172 sums of the two relaxation energies to 0.3% of their mean in the wider gaps, and to 0.5% in the narrower. In one more it ended in another electronic state, and was 55% higher. A barrier that rests on an extended curve is rough. Searching 61 defects again, with three times the random moves, found a lower state at 7 of their 183 stable charges (4%).", "definitions": "Q is the mass-weighted distance along the straight line from the higher charge's minimum (x = 0) to the lower's (x = 1). A charge's relaxation energy is its energy at the other's structure above its own minimum. Its phonon energy is from the cell's curvature along Q about that minimum, and its Huang–Rhys factor counts the phonons in its relaxation. A barrier on the curves is the least classical energy at which the two states meet, with the carrier at its band's edge. Tunnelling or a crossing off the line can make a real activation energy far lower, and a repulsive centre's field adds to it. Marcus's is (released − λ)²/4λ, for the mean relaxation energy λ, where the two are within twofold. A capture is inverted if it releases more than the final charge's relaxation energy. Light's energies are vertical ones, between the level and that band's edge. They're given where they lie in the gap and both charges keep the carrier on the defect, and don't show that it glows. A width is at half height, for a Gaussian. It takes one vibration along the line for all those in the cell, and so is narrower than they would give wherever soft and stiff ones both take part. A cross-section is for direct capture by many phonons alone, into one final structure, and is the coefficient over √(3kT/m), with the density-of-states mass. It leaves out capture through excited or hydrogen-like states, other vibrations, Auger capture and light, so a real one can be far larger. The carrier is taken to be in its band, though many oxides trap holes by themselves. A host's atom between the sites, with an empty site beside it, has sometimes just swung aside by about 1 Å, with its bonds whole. A small v is a vacancy.", "notes_with_values_in_HSE06_unless_they_name_another_method": ["Some of these results are doubtful; see the notes after them."], "band_gap_eV": {"HSE06": 7.82, "DD-r²SCAN": 10.58, "HISS": 8.97, "r²SCAN": 6.61}, "level_above_valence_band_eV": {"HSE06": 1.82, "DD-r²SCAN": 3.82, "HISS": 2.39, "r²SCAN": 1.03}, "distance_between_the_minima_u½Å": {"HSE06": 9.13, "DD-r²SCAN": 8.44, "HISS": 9.02, "r²SCAN": 9.24}, "longest_move_of_an_atom_Å": {"HSE06": 0.95, "DD-r²SCAN": 0.86, "HISS": 0.92, "r²SCAN": 0.97}, "part_of_each_relaxation_energy_from_ions_beyond_the_cell_eV": 0.33, "states": [{"charge": 2, "net_spin_μB": 1, "structure_in_HSE06": "One Cu lies between the sites, with 4 O at 1.93 to 2.33 Å and 1 S at 2.30 Å. One S lies 0.58 Å from a 2-fold site of O, with 2 Si at 2.13 to 2.16 Å, 1 Cu at 2.30 Å and 1 O at 2.75 Å. Those two atoms are 2.30 Å apart.", "relaxation_energy_eV": {"HSE06": 1.48, "DD-r²SCAN": 1.56, "HISS": 1.52, "r²SCAN": 1.39}, "phonon_energy_meV": {"HSE06": 17, "DD-r²SCAN": 18, "HISS": 17, "r²SCAN": 17}, "Huang_Rhys_factor": {"HSE06": 69.0, "DD-r²SCAN": 71.0, "HISS": 71.0, "r²SCAN": 65.0}}, {"charge": 1, "net_spin_μB": 0, "structure_in_HSE06": "One Cu lies between the sites, with 3 O at 1.97 to 2.29 Å and 1 S at 2.15 Å. One S lies 0.50 Å from a 2-fold site of O, with 2 Si at 2.12 to 2.13 Å and 1 Cu at 2.15 Å. Those two atoms are 2.15 Å apart.", "relaxation_energy_eV": {"HSE06": 1.21, "DD-r²SCAN": 1.25, "HISS": 1.26, "r²SCAN": 1.16}, "phonon_energy_meV": {"HSE06": 11, "DD-r²SCAN": 11, "HISS": 11, "r²SCAN": 11}, "Huang_Rhys_factor": {"HSE06": 83.0, "DD-r²SCAN": 84.0, "HISS": 86.0, "r²SCAN": 79.0}}], "electron_capture": {"reaction": "S_O–Cu_i(+2) + e⁻ → S_O–Cu_i(+1)", "centre": "attractive", "energy_released_eV": {"HSE06": 6.01, "DD-r²SCAN": 6.76, "HISS": 6.58, "r²SCAN": 5.58}, "barrier_on_the_curves_eV": {"HSE06": "not found, as the level stops moving", "DD-r²SCAN": "not found, as the level stops moving", "HISS": "not found, as the level stops moving", "r²SCAN": "not found, as the level stops moving"}, "Marcus's_barrier_eV": {"HSE06": "over 2.5", "DD-r²SCAN": "over 2.5", "HISS": "over 2.5", "r²SCAN": "over 2.5"}, "emitted_light_eV": {"HSE06": 4.8, "DD-r²SCAN": 5.51, "HISS": 5.32, "r²SCAN": 4.41}, "its_width_at_0_K_eV": {"HSE06": 0.5, "DD-r²SCAN": 0.51, "HISS": 0.51, "r²SCAN": 0.5}, "absorbed_light_that_frees_the_carrier_eV": {"HSE06": 7.49, "DD-r²SCAN": 8.32, "HISS": 8.11}, "no_cross_section": "The curves give none."}, "hole_capture": {"reaction": "S_O–Cu_i(+1) + h⁺ → S_O–Cu_i(+2)", "centre": "repulsive", "energy_released_eV": {"HSE06": 1.82, "DD-r²SCAN": 3.82, "HISS": 2.39, "r²SCAN": 1.03}, "barrier_rests_on_an_extended_curve_in": "DD-r²SCAN", "barrier_on_the_curves_eV": {"HSE06": 0.05, "r²SCAN": 0.06}, "Marcus's_barrier_eV": {"HSE06": 0.04, "DD-r²SCAN": 1.04, "HISS": 0.18, "r²SCAN": 0.01}, "emitted_light_eV": {"HSE06": 0.33, "DD-r²SCAN": 2.26, "HISS": 0.87}, "its_width_at_0_K_eV": {"DD-r²SCAN": 0.5, "HISS": 0.5}, "absorbed_light_that_frees_the_carrier_eV": {"HSE06": 3.02, "DD-r²SCAN": 5.07, "HISS": 3.65, "r²SCAN": 2.19}, "doubts_on_the_cross_section": "A point charge overstates the repulsion of so heavy or weakly screened a carrier.", "direct_multiphonon_cross_section_at_300_K_cm²": {"HSE06": 3.5e-24, "DD-r²SCAN": "under 1e-24", "HISS": "under 1e-24", "r²SCAN": 3e-24}, "in_HSE06": {"coupling_eV_per_u½Å": 0.0075, "coupling_taken_at": "S_O–Cu_i(+2)", "Sommerfeld_factor_at_300_K": 4.2e-10, "coefficient_at_300_K_cm³_per_s": 2e-17, "cross_section_cm²": {"150 K": "under 1e-24", "450 K": 7.8e-23}, "its_activation_energy_near_300_K_eV": 0.21}}, "agreement_between_methods": {"the_level_lies": {"in the gap's lower half": "HSE06, DD-r²SCAN, HISS and r²SCAN"}, "the_electron's_capture_is": {"inverted": "HSE06, DD-r²SCAN, HISS and r²SCAN"}, "the_hole's_capture_is": {"inverted": "HSE06, DD-r²SCAN and HISS", "not inverted": "r²SCAN"}, "range_of_λ_among_the_hybrids_as_percent_of_its_mean": 4}, "atoms_in_HSE06": {"orbital_that_takes_the_carrier": "By Löwdin's projections at x = 0.5 and one k-point, which can make like atoms differ, it has 63% on Cu1 (mostly d), 20% on S1 (mostly p) and 7% on O2 (mostly p), and 0% on the half of the atoms that is furthest from the defect.", "bonds_and_near_distances_that_change_most_Å_from_+2_to_+1": ["O4–Cu1 2.334 → 3.277", "O3–Cu1 2.294 → 3.113", "O5–Cu1 2.650 → 2.282", "O2–Cu1 1.950 → 2.293", "Cu1–S1 2.304 → 2.150", "O1–Cu1 1.928 → 1.973"], "columns": "atom | place at x = 0, in Å from the defect's middle | move to x = 1, in Å | moments at x = 0 and 1, in μB | Bader charges likewise", "nearest_atoms": ["Cu1 | -0.19 0.45 1.04 | -0.09 -0.02 -0.94 | 0.67 0.00 | 1.17 0.65", "S1 | 0.19 -0.45 -1.04 | 0.22 -0.44 -0.41 | 0.15 0.00 | -1.22 -1.34", "O1 | -1.81 1.44 0.73 | 0.00 0.05 0.03 | 0.05 0.00 | -1.59 -1.64", "O2 | 1.45 -0.55 1.40 | -0.07 0.02 -0.03 | 0.07 0.00 | -1.59 -1.67", "O3 | 1.13 1.67 2.46 | 0.02 0.10 0.06 | 0.01 0.00 | -1.65 -1.67", "O4 | -1.67 0.10 2.82 | -0.12 0.05 0.18 | 0.01 0.00 | -1.65 -1.68", "O5 | 0.10 2.56 -0.53 | 0.01 0.03 0.00 | 0.00 0.00 | -1.67 -1.67", "O6 | -1.28 -2.42 -2.90 | -0.23 -0.15 -0.05 | 0.01 0.00 | -1.67 -1.67"]}, "curves_in_HSE06": {"columns": "x | Q in u½Å | the cell's energy in eV above its own minimum, of S_O–Cu_i(+2) | of S_O–Cu_i(+1). Brackets mark a point that the curve leaves out, as one charge's electrons are changing their state there or before it, and a dash one that wasn't obtained.", "points": ["-0.77 | -7.00 | 2.577 | (3.821)", "-0.58 | -5.33 | 1.419 | 2.681", "-0.41 | -3.72 | 0.635 | 1.909", "-0.23 | -2.12 | 0.186 | 1.370", "0.00 | 0.00 | 0.000 | 0.875", "0.12 | 1.14 | 0.042 | 0.675", "0.25 | 2.28 | 0.153 | 0.507", "0.38 | 3.42 | 0.312 | 0.364", "0.50 | 4.56 | 0.500 | 0.243", "0.62 | 5.70 | 0.694 | 0.143", "0.75 | 6.84 | 0.870 | 0.067", "0.88 | 7.98 | 1.017 | 0.018", "1.00 | 9.13 | 1.150 | 0.000", "1.32 | 12.02 | 1.577 | 0.132", "1.63 | 14.91 | (2.227) | 0.558", "1.95 | 17.81 | (3.096) | 1.321", "2.27 | 20.70 | – | 2.477"]}, "host_crystal": {"primitive_cell_Å": ["4.9192 0.0000 0.0000", "-2.4596 4.2602 0.0000", "0.0000 0.0000 5.4160"], "supercell_matrix": [[-2, 1, 0], [-2, -3, 0], [2, 1, 2]], "nearest_image_Å": 13, "means_over_directions_in_r²SCAN": {"optical_permittivity": 2.4, "static_permittivity": 4.5, "mean_longitudinal_optical_phonon_meV": 124}, "masses_of_one_band_and_valley_in_HSE06": {"electron": {"density_of_states": 0.49, "harmonic_mean": 0.49}, "hole": {"density_of_states": 4.2, "harmonic_mean": 3.0}}}, "notes_on_the_results": {"notes_with_values_in_HSE06_unless_they_name_another_method": ["In S_O–Cu_i(+2) the parts have moved apart.", "When the search's S_O–Cu_i(+2), which is 0.45 eV above the lowest, was given an electron, it relaxed to a state 0.29 eV above the lowest S_O–Cu_i(+1).", "In HSE06, DD-r²SCAN, HISS and r²SCAN the level stops moving along the line before it reaches the conduction band. An excited state, which an extended curve may follow, or other motions could still take it there, so this doesn't show that electrons are captured slowly.", "In HSE06, DD-r²SCAN, HISS and r²SCAN an atom moves by over 0.6 Å, so one straight vibration describes the change only roughly.", "A level that involves a strongly relaxed state can depend on the cell. "]}, "run_times": ["HSE06 relaxation and search for lower electronic states in our DFT code, 4 runs (145 atoms): 18 to 32 s each on one H100.", "HSE06 in our DFT code: both charges' relaxations, the points of both curves, and the searches for lower electronic states (145 atoms): 173 s on one H100.", "HSE06 relaxation of the perfect supercell, and band edges in the primitive cell, in our DFT code (144 atoms): 15 s on one H200.", "HSE06 electron–phonon couplings with the band edges in our DFT code (145 atoms): 126 s on one H100.", "DD-r²SCAN in our DFT code: both charges' relaxations, the points of both curves, and the searches for lower electronic states (145 atoms): 271 s on one H100.", "DD-r²SCAN relaxation of the perfect supercell, and band edges in the primitive cell, in our DFT code (144 atoms): 14 s on one H200.", "HISS in our DFT code: both charges' relaxations, the points of both curves, and the searches for lower electronic states (145 atoms): 220 s on one H100.", "HISS relaxation of the perfect supercell, and band edges in the primitive cell, in our DFT code (144 atoms): 24 s on one H200.", "r²SCAN in our DFT code: both charges' relaxations, the points of both curves, and the searches for lower electronic states (145 atoms): 727 s on 32 vCPUs (AMD EPYC 9755).", "r²SCAN relaxation of the perfect supercell, and band edges in the primitive cell, in our DFT code (144 atoms): 10 s on 32 vCPUs (AMD EPYC)."]}